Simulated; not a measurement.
{"molecule": "SbCl2(OSiMe3)", "what": "The cross section and rate for the ionisation of dichloro(trimethylsiloxo)antimony by electrons, with its polarisability, in the gas", "formula": "C3H9Cl2OSbSi", "ligands": {"OSiMe3": "trimethylsiloxo"}, "about": "Each species is calculated as one molecule in vacuum, in its lowest form found. Molecules are chosen to fill series, and some have never been made.", "series": ["The ions of MCl2(OSiMe3), in the gas", "The ions of Sb(OSiMe3)X2, in the gas", "The ions of SbCl2X, in the gas"], "method": {"structure": "The lowest form found of the neutral, a singlet, from starts that the learned potential OrbMol-v2 proposed. It was relaxed in ωB97X-D3(BJ), in PySCF.", "cross_section": "The binary-encounter-Bethe (BEB) model of Kim and Rudd (Phys. Rev. A 50, 3954), a formula with no fitted constant, on the binding and kinetic energies of Hartree–Fock orbitals from PySCF 2.15.1. Those are in def2-TZVP. The level with the largest share (85%) of the orbital that ωB97X-D3(BJ)'s ion lacks is moved to ωB97M-V's vertical ionisation energy, as is any that lies above that, and the others keep Hartree–Fock's energies, which are often too deep. The rates depend strongly on those levels, so they're rougher than the peak. It's the total over all the ions that a collision gives, but leaves out excitation followed by autoionisation. Orbitals of like energies are listed together. Atoms beyond Ne have that basis uncontracted, and SBKJC core potentials, after Huo and Kim (Chem. Phys. Lett. 319, 576). Ionisation from those cores is left out.", "on_G₀W₀'s_levels": "The same sum, on ωB97X-D3(BJ)'s orbitals in that basis, with their binding energies from PySCF's G₀W₀ (density-fitted, by analytic continuation), and with no level moved. Each estimates a band of the photoelectron spectrum, without spin–orbit coupling, though beyond about 20 eV a real band often breaks up into satellites. Levels that DFT puts deeper than 40 eV only keep DFT's energies, and are marked so. A level's make-up is Löwdin's, in the free atoms' orbitals.", "dipole_and_polarisability": "ωB97M-V without its VV10 term, in PySCF, with all electrons in x2c-TZVPPall and diffuse functions. The polarisability is the electronic part alone, from the dipole in small static fields."}, "checks_against_measurements": ["On 13 measured peak cross sections of main-group molecules (etchants, CO2 and halides of Si, Ga, Ge and Sn), BEB on Hartree–Fock's levels is off by a mean of 1.54 Å² (20.6%), and it misses the limits that were set beforehand (20% in values, 50% in their differences, and 85% of those with the right sign). Its mean signed error is -9.8%, and its largest is 3.71 Å². Its differences between related molecules are 38% off, and 10 of the 11 that are clearly not zero have the right sign. On those 13, BEB on G₀W₀'s levels is off by 22.7%, and misses the limits too. On 7 more (alcohols, oxides of nitrogen and C2H2), which are too few to judge, the two are off by 12.5% and 20.6%, or 16.1% and 19.5% with a rough value for SiMe4.", "The rates, and the cross sections away from the peak, aren't checked.", "On 240 measured photoelectron bands up to 20 eV, of 50 small closed-shell molecules with no metal (matched in order), G₀W₀ is off by a mean of 0.24 eV (1.6%) and at most 1.0 eV, which passes the limit of 3% that was set beforehand. On 58 measured first bands of closed shells, many with heavy atoms, G₀W₀ is off by a mean of 0.15 eV (1.3%) and at most 0.5 eV, which passes the limit of 3% that was set beforehand. Radicals' aren't checked.", "On 16 measured polarisabilities (of hydrides, halides, three metallocenes and OsO4), ωB97M-V is off by a mean of 0.31 Å³ (3.6%), which passes the limit of 6% that was set beforehand, as do its trends. It had no case like this one, so this counts as unchecked."], "vertical_ionisation_energy_eV": {"ωB97M-V": 10.2, "PBE0-D3(BJ)": 9.75, "r²SCAN-D4": 9.45, "B2GP-PLYP-D3(BJ)": 10.19, "CCSD(T)": 10.32}, "Hartree–Fock_orbitals_[binding_eV,kinetic_eV,electrons]": [[10.8, 22.0, 2], [11.5, 32.9, 4, "moved to the ionisation energy"], [12.3, 24.2, 2], [12.8, 24.9, 4], [13.4, 23.0, 2], [13.7, 35.8, 2], [14.2, 35.3, 2], [14.5, 26.8, 6], [15.1, 26.3, 4], [15.7, 30.0, 2], [15.8, 26.4, 2], [15.8, 33.8, 2], [17.6, 29.1, 2], [20.8, 28.1, 2], [25.1, 33.0, 4], [26.2, 29.2, 2], [29.3, 14.6, 2], [29.9, 14.0, 2], [35.9, 69.8, 2], [304.7, 435.9, 6], [559.4, 794.4, 2]], "BEB_cross_section_Å²": {"12 eV": 0.616, "15 eV": 2.68, "20 eV": 8.17, "30 eV": 15.7, "50 eV": 21.8, "70 eV": 23.0, "100 eV": 22.2, "200 eV": 17.3, "500 eV": 9.99, "1000 eV": 6.01}, "its_peak": {"eV": 72, "Å²": 23.0}, "BEB_rate_coefficient_for_Maxwellian_electrons_m³_per_s": {"kT = 2 eV": {"value": 4.3e-16, "with_the_methods'_highest_and_lowest_ionisation_energies": [4.1e-16, 5.5e-16]}, "kT = 3 eV": {"value": 3.9e-15, "with_the_methods'_highest_and_lowest_ionisation_energies": [3.9e-15, 4.6e-15]}, "kT = 5 eV": {"value": 2.8e-14, "with_the_methods'_highest_and_lowest_ionisation_energies": [2.8e-14, 3.1e-14]}, "kT = 10 eV": {"value": 1.6e-13, "with_the_methods'_highest_and_lowest_ionisation_energies": [1.5e-13, 1.6e-13]}}, "on_G₀W₀'s_levels": {"G₀W₀_levels_[binding_eV,kinetic_eV,electrons,make-up]": [[10.5, 26.7, 2, "40% Cl 3p"], [10.7, 35.1, 4, "54% C 2p"], [11.5, 24.5, 2, "98% Cl 3p"], [11.7, 25.0, 2, "89% Cl 3p"], [11.9, 27.5, 2, "77% Cl 3p"], [12.4, 30.2, 2, "61% Cl 3p, 20% O 2p"], [12.4, 37.5, 2, "36% O 2p, 35% Cl 3p"], [13.0, 33.6, 2, "30% C 2p, 26% O 2p"], [13.7, 27.1, 6, "47% C 2p, 28% H 1s"], [14.1, 25.9, 4, "46% C 2p, 26% H 1s"], [14.5, 28.5, 4, "34% C 2p, 22% O 2p"], [14.7, 24.7, 2, "52% C 2p, 23% H 1s"], [16.1, 29.4, 2, "24% O 2p, 20% C 2p"], [18.7, 25.4, 2, "37% Sb 5s, 30% O 2p"], [22.1, 33.8, 4, "52% C 2s, 37% H 1s"], [23.0, 29.4, 2, "48% C 2s, 32% H 1s"], [24.6, 14.7, 2, "91% Cl 3s"], [25.3, 14.6, 2, "80% Cl 3s"], [30.1, 68.8, 2, "74% O 2s"], [278.8, 435.5, 6, "99% C 1s", "DFT's"], [523.0, 793.8, 2, "100% O 1s", "DFT's"]], "BEB_cross_section_Å²": {"12 eV": 0.578, "15 eV": 3.53, "20 eV": 9.76, "30 eV": 18.1, "50 eV": 24.5, "70 eV": 25.5, "100 eV": 24.5, "200 eV": 18.9, "500 eV": 10.9, "1000 eV": 6.52}, "its_peak": {"eV": 69, "Å²": 25.5}, "BEB_rate_coefficient_for_Maxwellian_electrons_m³_per_s": {"kT = 2 eV": 5e-16, "kT = 3 eV": 4.7e-15, "kT = 5 eV": 3.4e-14, "kT = 10 eV": 1.8e-13}, "agreement": "Its first level, at 10.47 eV, is 3% above ωB97M-V's vertical ionisation energy. Its peak is 11% above that on Hartree–Fock's levels, and its rate at kT = 3 eV is 20% above theirs."}, "in_ωB97M-V": {"dipole_moment_D": 1.85, "mean_polarisability_Å³": 19.4}, "atoms_in_ωB97X-D3(BJ)_Å": "Sb 0.000 0.000 0.000; Cl 2.033 -0.857 -0.786; Cl -0.929 0.431 -2.100; C -0.687 -3.156 -2.143; Si -0.886 -3.201 -0.292; C 0.502 -4.164 0.497; C -2.539 -3.924 0.173; O -0.874 -1.653 0.341; H -0.684 -4.186 -2.538; H -1.512 -2.608 -2.624; H 0.258 -2.677 -2.441; H 0.404 -4.168 1.595; H 1.480 -3.730 0.240; H 0.491 -5.210 0.153; H -2.676 -3.931 1.265; H -2.626 -4.962 -0.188; H -3.362 -3.340 -0.270", "run_times": ["ωB97X-D3(BJ) relaxations of a neutral species, with its vibrations, and its single points in four functionals and with spin–orbit coupling, and its ions at that structure, its Hartree–Fock orbitals and its dipole in small fields, in PySCF (17 atoms): 1,507 s on 8 vCPUs (AMD EPYC).", "ωB97X-D3(BJ) single points of a neutral and its cation, with the neutral's Hartree–Fock orbitals and G0W0 levels, in PySCF (17 atoms): 295 s on 8 vCPUs (Intel Xeon)."]}